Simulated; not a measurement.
{"formula": "ScZnAl", "space_group": "Immm", "property": "Bader charges", "method": {"name": "r²SCAN, with Bader's analysis of the density", "program": "our DFT code", "known_error": "In our tests on over 100 crystals, our DFT code's and VASP's mean charges of an element differed by 0.01 e in the median, and by about 0.3 e at most, in perchlorates, where our DFT code's match a calculation with all the electrons."}, "notes": ["A Bader charge is not an oxidation state: in a salt it's usually smaller, and in an alloy it also counts how the atoms share the space.", "Our own script averages the atoms' charges, and gives any maximum of the density on a bond between two like atoms of a non-metal or metalloid to those atoms.", "Electrons between the atoms, as in an electride, count as an atom's unless the density has a maximum there."], "caution": "The crystal's structure or ground state is in some doubt; see the notes after the results.", "structure": {"cell": {"a": 4.354, "b": 6.43, "c": 7.596}, "sites": [["Sc", "4g", 0, 0.2516, 0], ["Zn", "4i", 0, 0, 0.3359], ["Al", "4j", 0.5, 0, 0.1697]], "relaxed_in": "r²SCAN", "starting_structure": "a calculated one, made by putting other elements into a structure from the Materials Project or the Crystallography Open Database and relaxing it with the learned potential PET-OMat"}, "values": {"mean_charges_e": {"Sc": 1.43, "Zn": -1.3, "Al": -0.13}, "mean_basin_volumes_Å3": {"Sc": 12.1, "Zn": 22.4, "Al": 18.6}}, "ground_state": {"method": "r²SCAN", "program": "our DFT code", "energy_above_hull_meV_per_atom": 22, "magnetic_order": "ferromagnetic", "kind_of_order_is_decided_in_this_method": false}, "notes_on_the_results": {"notes": ["The remaining notes are on the crystal's structure and ground state.", "The crystal lies 22 meV per atom above another structure of this formula, one from our own calculations in space group P6_3mc.", "The magnetic order is undecided, since the lowest states are too close to rank with confidence. DFT often gives a metal weak moments that the real one lacks, so this one's may not be real."]}, "run_times": {"this_property": ["Our DFT code, r²SCAN single point with Bader charges (6 atoms, 864 k-points, spin-polarised): 83 s on 4 vCPUs (Intel Xeon)."]}}